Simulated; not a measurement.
{"formula": "La6GaTe5", "space_group": "C2/m", "property": "relaxed structure and formation energy", "method": {"name": "r²SCAN+rVV10", "program": "dft"}, "notes": ["A learned potential took the relaxation's first steps, and DFT finished it. No distortion of lower symmetry was looked for, except any that an order of spins or orbitals brings, so the crystal may be unstable against one.", "The values with spin–orbit coupling rest on a further run, with no atom moved. All the others leave it out.", "The hull is built from a list of measured and predicted phases of these elements, in the same method. Most of those were relaxed by a learned potential and then loosely by DFT, which in a few left the potential's cell as it was.", "The states at the Fermi level are averaged over about 0.1 eV.", "A label such as La1 counts that element's sites, in the structure's order.", "The formation energy is relative to double hcp La, α-Ga and trigonal Te.", "Our list of phases has no other structure of this formula, so none was compared."], "structure": {"cell": {"a": 7.905, "b": 13.679, "c": 7.894, "beta": 109.47}, "sites": [["La", "4i", 0.235, 0, 0.7575], ["La", "8j", 0.2374, 0.1584, 0.2384], ["Ga", "2a", 0, 0, 0], ["Te", "2d", 0, 0.5, 0.5], ["Te", "4g", 0, 0.3345, 0], ["Te", "4h", 0, 0.1732, 0.5]], "relaxed_in": "r²SCAN+rVV10", "before_relaxation": {"source": "a calculated one from the Alexandria database", "space_group": "C2/m", "cell": {"a": 7.939, "b": 13.698, "c": 7.918, "beta": 109.42}, "sites": [["La", "4i", 0.2362, 0, 0.757], ["La", "8j", 0.2386, 0.1593, 0.2392], ["Ga", "2a", 0, 0, 0], ["Te", "2d", 0, 0.5, 0.5], ["Te", "4g", 0, 0.3346, 0], ["Te", "4h", 0, 0.1726, 0.5]]}}, "values": {"formation_energy_eV_per_atom": -1.68, "energy_above_hull_meV_per_atom": 0, "cohesive_energy_eV_per_atom": 5.09, "band_gap_eV": 0.0, "states_at_fermi_level_per_eV_per_atom": 0.5, "unenhanced_sommerfeld_coefficient_mJ_per_K2_per_mol_of_atoms": 1.17, "density_g_per_cm3": 6.36, "volume_Å3_per_atom": 33.53, "magnetic_order": "none", "formation_energy_with_spin_orbit_eV_per_atom": -1.676, "band_gap_with_spin_orbit_eV": 0.0, "states_at_fermi_level_with_spin_orbit_per_eV_per_atom": 0.5, "dimensions_of_bonding": 3, "is_polar": false, "nearest_neighbours_Å": {"La–Ga": 3.07, "La–Te": 3.23}, "neighbours": {"La1": "1 Ga at 3.08 Å and 5 Te (2 at 3.24, 2 at 3.27 and 1 at 3.37 Å)", "La2": "1 Ga at 3.07 Å and 5 Te (3 at 3.23, 1 at 3.24 and 1 at 3.32 Å)", "Ga": "6 La (4 at 3.07 and 2 at 3.08 Å) [octahedron]", "Te1": "6 La (4 at 3.23 and 2 at 3.37 Å)", "Te2": "6 La (2 at 3.23 and 4 at 3.24 Å)", "Te3": "6 La (2 at 3.23, 2 at 3.27 and 2 at 3.32 Å)"}, "lowest_mixture_of_other_formulas": [{"formula": "La5GaTe4", "space_group": "I4/m", "share_of_atoms": 0.833, "formation_energy_eV_per_atom": -1.635, "structure_is_from": "Alexandria"}, {"formula": "LaTe", "space_group": "Fm-3m", "share_of_atoms": 0.167, "formation_energy_eV_per_atom": -1.842, "structure_is_from": "the Materials Project"}], "energy_above_that_mixture_meV_per_atom": -10}, "notes_on_the_results": {"notes": ["Through its 5 Te, each La shares edges with 8 La, and corners with 9 La (La–Te–La 84 to 180°). That count leaves out Ga.", "The relaxed crystal is itself among the listed phases, one from Alexandria.", "No lower state came from starting with parallel spins."], "on_the_method": {"known_error": "On compounds with a large volume per atom in our tests, it missed measured formation enthalpies by 0.06 eV per atom and volumes by 1.7% on average. Its competing phases and elements may have used any of our builds. Put on one zero, their energies agreed within 0.13 meV per atom in nine of ten, but about one magnetic run in fifty ended in another state."}}, "run_times": {"relaxation_and_ground_state": ["The learned potential PET-MAD, first guess at the structure, which DFT may not use (12 atoms): 12 s on 4 vCPUs (AMD EPYC).", "r²SCAN+rVV10 single point (12 atoms, 3×3×3 k-mesh, spin-polarised): 24 s on 4 vCPUs (AMD EPYC).", "r²SCAN+rVV10 single point, 4 runs (12 atoms): from 9 s (100 k-points, light settings) to 17 s (240 k-points) on 16 vCPUs (AMD EPYC), summing to 57 s.", "r²SCAN+rVV10 relaxation (12 atoms, 96 k-points, 4 steps): 19 s on 16 vCPUs (AMD EPYC).", "r²SCAN+rVV10 single point with band energies (12 atoms, 5×5×5 k-mesh, bands at 189 k-points): 32 s on 16 vCPUs (AMD EPYC).", "r²SCAN+rVV10 single point with density of states (12 atoms, 60 k-points, 480-point k-mesh for the density of states): 18 s on 16 vCPUs (AMD EPYC).", "r²SCAN+rVV10+SOC single point with density of states (12 atoms, 60 k-points, 480-point k-mesh for the density of states): 88 s on 16 vCPUs (AMD EPYC).", "Together these used 59 vCPU-minutes."]}}